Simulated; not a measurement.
{"formula": "Hg5Te4S", "space_group": "R3m", "property": "phonon spectrum", "method": {"name": "harmonic phonons by finite displacements in r²SCAN+rVV10", "program": "Our DFT code for the forces and phonopy 4.13 for the interpolation, with our own scripts for the force constants and sums", "known_error": "In our tests of r²SCAN, 11 of 136 crystals with a measured structure had an imaginary mode, and in 7 crystals whose lowest mode was at 20i to 73i cm⁻¹, VASP's lay within 9 cm⁻¹ of it."}, "notes": ["The electrons are smeared by 0.15 eV, which weakens any anomaly that comes from the Fermi surface.", "The zone's boundary is listed only where a wave doubles the cell.", "The k-points can move a metal's low modes far: in our tests a denser mesh raised one by half in one metal, and made a large imaginary one real in another.", "A negative frequency is an imaginary one.", "Wavevectors q are in the reciprocal axes of the conventional cell.", "The values leave out spin–orbit coupling."], "caution": "Some of these results are doubtful; see the notes after them.", "values": {"has_imaginary_modes": null, "highest_frequency_cm-1": 247, "optical_frequencies_at_gamma_cm-1": [12, 12, 15, 15, 16, 16, 18, 18, 49, 52, 76, 80, 109, 109, 114, 116, 116, 117, 117, 123, 123, 135, 139, 140, 140, 141, 243], "frequencies_at_zone_boundary_cm-1": {"q = (0, 1/2, 1)": [-5, 8, 11, 14, 16, 21, 21, 22, 25, 29, 75, 77, 81, 84, 91, 126, 126, 128, 130, 131, 132, 134, 136, 141, 143, 145, 146, 180, 208, 237], "q = (1/2, 0, 1/2)": [-5, 7, 14, 14, 16, 17, 20, 21, 27, 30, 75, 78, 79, 88, 90, 125, 126, 130, 130, 130, 132, 133, 136, 141, 143, 145, 146, 180, 208, 237], "q = (0, 0, 3/2)": [8, 8, 10, 10, 14, 14, 16, 16, 18, 18, 26, 28, 67, 70, 82, 110, 110, 112, 112, 120, 120, 122, 122, 128, 135, 139, 140, 140, 141, 247]}, "dispersion_cm-1": {"(ζ, 0, 0)": {"ζ = 0": [0, 0, 0, 12, 12, 15, 15, 16, 16, 18, 18, 49, 52, 76, 80, 109, 109, 114, 116, 116, 117, 117, 123, 123, 135, 139, 140, 140, 141, 243], "ζ = 1/8*": [-9, 4, 9, 15, 16, 18, 20, 25, 26, 28, 31, 51, 56, 76, 80, 112, 113, 117, 118, 120, 121, 122, 124, 125, 134, 138, 141, 146, 151, 242], "ζ = 3/4*": [4, 6, 11, 14, 16, 19, 20, 23, 35, 39, 55, 60, 71, 76, 83, 119, 122, 122, 126, 126, 128, 128, 129, 131, 134, 138, 144, 160, 176, 242], "ζ = 3/2": [-5, 8, 11, 14, 16, 21, 21, 22, 25, 29, 75, 77, 81, 84, 91, 126, 126, 128, 130, 131, 132, 134, 136, 141, 143, 145, 146, 180, 208, 237]}, "(ζ, ζ, 0)": {"ζ = 0": [0, 0, 0, 12, 12, 15, 15, 16, 16, 18, 18, 49, 52, 76, 80, 109, 109, 114, 116, 116, 117, 117, 123, 123, 135, 139, 140, 140, 141, 243], "ζ = 1/3": [16, 18, 19, 20, 21, 22, 26, 26, 27, 30, 75, 82, 82, 82, 84, 126, 128, 128, 129, 133, 137, 137, 138, 147, 147, 147, 148, 196, 210, 237], "ζ = 1/2": [-5, 8, 11, 14, 16, 21, 21, 22, 25, 29, 75, 77, 81, 84, 91, 126, 126, 128, 130, 131, 132, 134, 136, 141, 143, 145, 146, 180, 208, 237]}, "(0, 0, ζ)": {"ζ = 0": [0, 0, 0, 12, 12, 15, 15, 16, 16, 18, 18, 49, 52, 76, 80, 109, 109, 114, 116, 116, 117, 117, 123, 123, 135, 139, 140, 140, 141, 243], "ζ = 3/4*": [5, 5, 12, 12, 14, 15, 15, 16, 16, 18, 18, 39, 61, 74, 81, 109, 109, 114, 114, 119, 119, 121, 123, 123, 135, 139, 140, 140, 141, 245], "ζ = 3/2": [8, 8, 10, 10, 14, 14, 16, 16, 18, 18, 26, 28, 67, 70, 82, 110, 110, 112, 112, 120, 120, 122, 122, 128, 135, 139, 140, 140, 141, 247]}}, "density_of_states": {"bin_width_cm-1": 20, "percent_of_modes": [15, 15, 3, 9, 6, 2, 30, 9, 2, 2, 1, 2, 1], "percent_imaginary": 2.5}, "mean_frequency_cm-1": null, "zero_point_energy_meV_per_atom": null, "vibrational_entropy_J_per_K_mol_atoms": null, "isochoric_heat_capacity_J_per_K_mol_atoms": null}, "structure": {"cell": {"a": 4.53, "c": 55.433}, "sites": [["Hg", "3a", 0, 0, 0], ["Hg", "3a", 0, 0, 0.1949], ["Hg", "3a", 0, 0, 0.3904], ["Hg", "3a", 0, 0, 0.5973], ["Hg", "3a", 0, 0, 0.7925], ["Te", "3a", 0, 0, 0.1443], ["Te", "3a", 0, 0, 0.5467], ["Te", "3a", 0, 0, 0.742], ["Te", "3a", 0, 0, 0.9489], ["S", "3a", 0, 0, 0.3444]], "relaxed_in": "r²SCAN+rVV10", "starting_structure": "a calculated one from the Alexandria database"}, "ground_state": {"method": "r²SCAN+rVV10", "program": "our DFT code", "energy_above_hull_meV_per_atom": 34, "magnetic_order": "none"}, "notes_on_the_results": {"notes": ["The force constants are from frozen waves at 4 distinct wavevectors, on a superlattice that is at least 9 Å across. The softest waves were calculated again with more k-points. One more wave was calculated, where the interpolation was imaginary.", "It isn't settled whether any mode is imaginary. The lowest calculated mode is 5i cm⁻¹ at q = (0, 1/2, 1). That mode's stiffness is within the calculation's noise of zero. It has 80% of its kinetic energy on Hg and 19% on Te, and moves the atoms mostly perpendicular to c. Hg moves furthest.", "The sums over the modes don't count as values, since they need every mode to be real, which is in doubt. With every imaginary mode, which is 2.5% of all, taken as a real one of the same size, the sums over the zone give a mean frequency of 92 cm⁻¹, a zero-point energy of 17.1 meV per atom, and at 298 K an entropy of 55.2 and a heat capacity of 24.4 J/(K·mol of atoms). The lowest gap in the spectrum runs from 91 to 109 cm⁻¹.", "It's calculated as a metal, without LO–TO splitting, so if the real crystal has a gap, the top of each band of modes may be too low.", "The dispersion's lines are in the reciprocal axes of the conventional cell, and run from Γ up to the wave that doubles the primitive cell. A point with * is interpolated, which is least sure for the lowest branches, and can make a real mode imaginary. On a superlattice under 10 Å across, a low mode with * can be off by half or more, as one was in our test of HfVGe. A mode with * that lies below the lowest calculated one may be the interpolation's own error. Here the interpolation may well make the lowest modes too soft.", "The remaining notes are on the crystal's structure and ground state.", "The ground state's bands, in r²SCAN+rVV10, touch or overlap only slightly, and that functional can close a real gap."]}, "run_times": {"this_property": ["Our DFT code, r²SCAN+rVV10 single point, 2 runs (10 atoms): 33 s (200 k-points) and 90 s (225 k-points) on 4 vCPUs (AMD EPYC).", "Our DFT code, r²SCAN+rVV10 single point, 121 runs: from 21 s (10 atoms, 200 k-points) to 3.6 min (30 atoms, 75 k-points) on 16 vCPUs (AMD EPYC), summing to 3.1 h.", "phonopy, phonon spectrum and thermal properties from given force constants (10 atoms): 2 s on 4 vCPUs (AMD EPYC).", "phonopy, phonon density of states from given force constants (10 atoms): 1 s on 4 vCPUs (AMD EPYC).", "phonopy, phonon dispersion from given force constants (10 atoms): 1 s on 4 vCPUs (AMD EPYC).", "Together these used 50 vCPU-hours."]}}